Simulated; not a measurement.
{"formula": "Mo6Co7", "space_group": "R-3m", "property": "lattice thermal conductivity", "of": {"temperature_K": 300}, "method": {"name": "the phonons' Boltzmann equation with three-phonon, four-phonon and isotope scattering but none by electrons or spins, and wave-like tunnelling between branches, on forces from r²SCAN", "program": "The DFT code, phono3py 4.13 and FourPhonon 1.3, with our own scripts for the force constants", "known_error": "In our test on six metals, against the lattice's part in published calculations that have the electrons' scattering, three came within 15% and three were about 2 to 4 times too high, and four carbides and nitrides that we checked for their high values were 4 to 9 times too high."}, "notes": ["The conductivity is a mean over directions, for the perfect lattice as it is at 0 K, whether or not that survives to this temperature.", "The force constants were fitted to the forces in 84 randomly displaced supercells, without the long-range forces of Born charges, which need a gap.", "The forces are those of the ferromagnetic state that was calculated, at 0 K. Heat that the spins carry is left out, and so is their scattering of phonons. That scattering would lower the lattice's part, above all where the spins are disordered.", "In r²SCAN the crystal has no gap, or one of under 0.1 eV. Heat that electrons carry, which is most of a good metal's, is left out, and so is their scattering of phonons. In our test, InAs, InSb and black phosphorus, whose calculated gaps are under 0.1 eV, came within 13% of their measured conductivities. Cu, TiC and θ-TaN came within 15% of the lattice's part in published calculations that have that scattering, but W was 4 times as high. Al was about 2 to 3.5 times as high as published even without it. TiN, HfN, TaC and NbC, which were checked for their high values, were 4 to 9 times as high as published lattice parts.", "The strongest bonds set the cubic forces' share, which says little of a loosely held atom.", "The carriers' medians are weighted by the heat that each mode carries, and that of the free path needn't be the product of the other two. These medians follow whichever modes still carry the heat, so more scattering can raise them.", "Branches are counted from the lowest at each wavevector.", "The phonons' mesh has 729 wavevectors, and a listed mode's share of the heat is that of all its equivalent wavevectors together. The modes nearest Γ also stand for the longer waves that the mesh misses, so their shares, and those of the lowest frequencies, depend on the mesh.", "Tunnelling between branches is in the conductivity, and is left out of the shares of the heat and of the medians. Tunnelling isn't calculated again for any figure in grains, with one isotope or without four-phonon scattering.", "The grains' walls are taken to scatter every phonon.", "The heat capacity and the diffusivity too are the vibrations' alone.", "The supercells' electrons are smeared by 0.2 eV, which weakens any anomaly that comes from the Fermi surface.", "Wavevectors q are in the reciprocal axes of the conventional cell.", "The remaining notes are on the crystal's structure and ground state.", "r²SCAN puts the magnetic metals Cr, Fe and Co too low in energy beside many of their compounds, so one that has been made can seem unstable, most of all where that element is among its competing phases.", "r²SCAN can give a metal moments that are too large, or that the real one lacks, and can choose the wrong order."], "caution": "The crystal's structure or ground state is in some doubt; see the notes after the results.", "structure": {"cell": {"a": 4.756, "c": 25.549}, "sites": [["Mo", "6c", 0, 0, 0.1666], ["Mo", "6c", 0, 0, 0.3479], ["Mo", "6c", 0, 0, 0.4529], ["Co", "3a", 0, 0, 0], ["Co", "18h", 0.1681, 0.8319, 0.9243]], "relaxed_in": "r²SCAN", "starting_structure": "a measured one from the Crystallography Open Database"}, "values": {"conductivity_W_per_m_K": 12, "conductivity_by_axis_W_per_m_K": {"a": 12, "b": 12, "c": 10}, "isotopically_pure_conductivity_W_per_m_K": 12, "conductivity_in_100_nm_grains_W_per_m_K": 8.0, "lattice_thermal_diffusivity_mm2_per_s": 3.8, "isochoric_heat_capacity_MJ_per_m3_K": 3.0, "heat_carriers": {"median_free_path_nm": 28, "median_speed_km_per_s": 2.5, "median_lifetime_ps": 11, "percent_of_heat_capacity_that_carries_half_the_heat": 2.3}, "frequency_below_which_heat_is_carried_cm-1": {"50%": 87, "90%": 203}, "percent_of_heat_by_frequency_cm-1": {"0 to 25": 3, "25 to 50": 14, "50 to 75": 26, "75 to 100": 16, "100 to 125": 9, "125 to 150": 7, "150 to 175": 5, "175 to 200": 8, "200 to 225": 6, "225 to 250": 3, "over 250": 3}, "percent_of_heat_by_branch": {"1": 17, "2": 17, "3": 22, "4": 5, "5": 5, "6": 1, "7 to 39": 32}, "modes_that_carry_the_most_heat": [{"branch": 3, "at": "q = (1/9, 0, 0)", "equivalent_wavevectors": 6, "frequency_cm-1": 53, "speed_km_per_s": 5.7, "lifetime_ps": 33, "percent_of_heat": 4.2}, {"branch": 3, "at": "q = (0, 1/9, 1/3)", "equivalent_wavevectors": 6, "frequency_cm-1": 58, "speed_km_per_s": 5.6, "lifetime_ps": 35, "percent_of_heat": 3.5}, {"branch": 3, "at": "q = (1/9, 0, 1/3)", "equivalent_wavevectors": 6, "frequency_cm-1": 58, "speed_km_per_s": 5.6, "lifetime_ps": 29, "percent_of_heat": 2.9}, {"branch": 2, "at": "q = (1/9, 0, 0)", "equivalent_wavevectors": 6, "frequency_cm-1": 27, "speed_km_per_s": 2.9, "lifetime_ps": 56, "percent_of_heat": 1.8}, {"branch": 1, "at": "q = (1/9, 0, 0)", "equivalent_wavevectors": 6, "frequency_cm-1": 24, "speed_km_per_s": 2.6, "lifetime_ps": 62, "percent_of_heat": 1.7}, {"branch": 3, "at": "q = (0, 1/9, 2/3)", "equivalent_wavevectors": 6, "frequency_cm-1": 72, "speed_km_per_s": 5.4, "lifetime_ps": 23, "percent_of_heat": 1.6}, {"branch": 3, "at": "q = (1/9, 1/9, 1/3)", "equivalent_wavevectors": 12, "frequency_cm-1": 91, "speed_km_per_s": 5.0, "lifetime_ps": 13, "percent_of_heat": 1.5}, {"branch": 3, "at": "q = (1/9, 0, 2/3)", "equivalent_wavevectors": 6, "frequency_cm-1": 72, "speed_km_per_s": 5.4, "lifetime_ps": 20, "percent_of_heat": 1.4}], "heat_capacity_weighted_anharmonic_linewidth_percent_of_frequency": 0.52, "cubic_forces_at_classical_thermal_displacements_percent_of_harmonic": 12, "four_phonon_percent_of_heat_carrying_phonons_scattering": 6, "tunnelling_percent_of_conductivity": 2}, "ground_state": {"method": "r²SCAN", "program": "dft", "energy_above_hull_meV_per_atom": 83, "magnetic_order": "ferromagnetic", "kind_of_order_is_decided_in_this_method": false}, "notes_on_the_results": {"notes": ["The conductivity would be 7% higher without four-phonon scattering, and unchanged in the relaxation-time approximation.", "Our own correction for the longest sound waves, which phono3py's mesh samples poorly, gives 9% of the conductivity.", "A separate calculation of its harmonic spectrum, by frozen waves, found no imaginary mode at its own wavevectors.", "The remaining notes are on the crystal's structure and ground state.", "The magnetic order is undecided, since the lowest states are too close to rank with confidence."]}, "run_times": {"this_property": ["Drawing of randomly displaced supercells: 2 s on 4 vCPUs (AMD EPYC).", "r²SCAN single point, 92 runs (spin-polarised): from 58 s (39 atoms, 36 k-points) to 5.0 min (65 atoms, 36 k-points) on 16 vCPUs, summing to 4.3 h.", "phono3py and FourPhonon, phonon Boltzmann transport with three-phonon scattering and randomly sampled four-phonon processes, after a fit of force constants to given forces (13 atoms, 729 three-phonon q-points): 3.8 min on 16 vCPUs (AMD EPYC).", "Together these used 70 vCPU-hours."]}}